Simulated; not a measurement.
{"material": "amorphous SiO₂/largely crystalline HfO₂ with an oxide layer of 50% Gd and 50% Ho", "family": "dipole layers between amorphous silica and largely crystalline hafnia", "design": {"dopant": "Ho", "codopant": "Gd", "share": 50}, "added_cations_1e14_per_cm2": {"Gd": 3.63, "Ho": 3.63}, "method": "Learned potentials made this structure. NEP89 quenched the two films, and PET-MAD relaxed them, and then, with every mass set to 25 u, melted the middle of the stack at 5000 K, held it at 3200 K for 4.5 ps, cooled it to 1400 K in 9 ps and then to 100 K, and relaxed it. r²SCAN in VASP at 420 eV (PAW, Γ point, dipole correction) then relaxed it for up to 12 steps, towards 0.12 eV/Å. Atoms tagged 0 stayed where the potentials put them, and those tagged 2 moved as one body. A threshold shift is the vacuum step of a blank, which is the same stack with a layer of HfO₂, less this stack's. The learned potential is poor for open 4f shells, so it melted Y in place of Gd, and only the DFT relaxation tells the two apart. There Gd is trivalent, with its 4f electrons held in the core, so their levels are left out of the gap. The learned potential is poor for open 4f shells, so it melted Y in place of Ho, and only the DFT relaxation tells the two apart. There Ho is trivalent, with its 4f electrons held in the core, so their levels are left out of the gap. Our DFT code has no PAW file of Eu, Gd or Yb with 4f in the core, so VASP calculated these cells. The undoped ones are our DFT code's.", "check_against_measurements": "This method missed its check: for six elements, differences between mean shifts were 0.32 V off, where 0.25 was allowed and predicting no change gives 0.44. That supports a large change's direction, and not its size. The other quantities are unchecked. Measured with Gd alone, in other stacks: about −0.35 V from a cap of unknown dose, though +0.11 V without the gate's silicon overlayer (Caraveo-Frescas et al., Applied Physics Letters, 2012). No measured shift was compared for Ho.", "limits": "There is no silicon channel, gate metal or fixed charge, and the layer was put at the interface by hand. The potentials have no explicit long-range electrostatics. PET-MAD's energies favour large dipoles more than r²SCAN's do, so it probably exaggerates differences between layers. The slab's free faces can set its gap. The melt's height is fixed by an assumed volume for each oxide, which the added thickness mostly repeats.", "note": "This is one small glass. Its step scatters from glass to glass by 0.6 to 1.2 V, depending on the layer, so only the mean of many is a prediction. A state's shares are of its weight inside VASP's PAW spheres, and another division would give other shares.", "caution": "Some of these results are doubtful; see the notes after them.", "zero_of_the_shifts": "The blank only adds HfO₂ to HfO₂, which should shift nothing, yet its vacuum step lies 0.26 ± 0.05 V from that of the stack with no layer, for an unknown cause. So the zero of these shifts is unsure by about that much, and those from the blank were mostly more negative than the measured ones.", "threshold_shift_of_all_cells_V": {"mean": -0.358, "standard_error": 0.07, "cells": 127, "mean_from_the_stack_with_no_layer": -0.099}, "r2SCAN": {"vacuum_step_hafnia_less_silica_eV": -1.442, "slab_gap_eV": 4.077, "highest_filled_state_shares": {"Si": 0.0, "O": 0.9, "Hf": 0.01, "Ho": 0.08, "Gd": 0.01}, "lowest_empty_state_shares": {"Si": 0.0, "O": 0.13, "Hf": 0.86, "Ho": 0.0, "Gd": 0.01}, "threshold_shift_V": -0.159, "largest_force_left_eV_per_angstrom": 0.132, "dopants": {"Gd": {"effective_coordination_number": 4.67, "oxygen_bond_angstrom": 2.29, "share_of_its_oxygens_on_Si": 0.58, "share_of_its_oxygens_on_Hf": 0.42}, "Ho": {"effective_coordination_number": 5.1, "oxygen_bond_angstrom": 2.244, "share_of_its_oxygens_on_Si": 0.39, "share_of_its_oxygens_on_Hf": 0.65}}, "Si_O_Si_bridges": 40, "oxygens_on_one_Si": 16, "O_O_bonds": 0}, "structure_from_the_learned_potentials": {"cell_angstrom": [10.5, 10.5, 29.0], "elements": "Si Si Si Si O Si O O O O O O O O Si O Si O O O O Si Si O Si O Si Si O Si O Si O O Si O O Si Si O Si O O O Si O Si O O O O O O O O Si O O O Si O O O O O O Si O O O Si O O O O Hf Hf Hf O O Hf O Hf O Hf O O Hf O O Hf Hf O O Hf Hf O O Hf Hf O O O O Hf O O Hf O Hf O O Hf O O O O O O O Hf O O O O Hf Hf O O O O O Hf Hf O O O O O O O O Hf Hf O O O O O Ho O Ho O Gd Gd Ho Ho Gd O O O O Gd O", "tags": "10110101010010101001100110010000001010010001110011011111001011010101111012222222211112211112212111111122111221212121221211121121221112221212222211111111111111111111", "positions_angstrom": [[5.851, 9.453, 11.856], [0.029, 0.477, 6.197], [6.042, 2.483, 11.918], [2.15, 1.93, 10.035], [0.359, 4.674, 5.558], [10.268, 3.658, 10.615], [9.82, 3.483, 7.58], [0.7, 2.346, 10.596], [0.684, 6.24, 7.768], [7.49, 9.368, 11.963], [0.181, 1.954, 5.546], [3.672, 9.9, 7.849], [10.297, 7.128, 10.323], [10.15, 7.222, 5.569], [4.589, 3.777, 9.528], [7.643, 7.976, 5.647], [10.35, 6.067, 9.141], [6.54, 6.491, 7.445], [8.519, 3.264, 5.277], [6.706, 1.042, 11.486], [1.233, 8.812, 11.954], [5.299, 6.483, 8.457], [2.772, 0.63, 7.248], [6.623, 7.087, 14.672], [8.167, 0.259, 11.386], [7.267, 3.893, 7.499], [9.726, 9.904, 8.718], [5.588, 7.268, 15.984], [4.418, 3.445, 7.948], [9.18, 8.419, 6.074], [9.658, 9.838, 5.398], [4.358, 3.107, 6.378], [4.987, 6.878, 5.366], [2.139, 1.494, 8.476], [2.02, 9.665, 15.648], [1.559, 10.446, 6.406], [5.563, 7.796, 12.12], [0.732, 6.16, 6.138], [6.57, 6.749, 5.857], [5.243, 7.987, 8.968], [3.713, 6.039, 6.029], [9.44, 8.628, 7.693], [3.912, 6.239, 7.633], [7.1, 3.247, 12.818], [4.237, 9.191, 9.271], [7.965, 6.471, 12.578], [8.556, 4.02, 8.454], [9.779, 0.637, 7.642], [4.697, 2.315, 12.874], [9.203, 1.029, 12.305], [2.232, 6.563, 5.636], [0.594, 4.749, 9.773], [5.118, 5.343, 9.609], [2.414, 0.526, 10.843], [8.803, 3.298, 9.91], [1.67, 9.561, 10.618], [7.074, 5.351, 5.206], [8.817, 5.601, 8.777], [2.093, 8.593, 14.457], [9.993, 3.36, 5.969], [0.547, 10.224, 16.09], [5.706, 3.075, 10.435], [3.708, 4.437, 5.681], [0.661, 9.69, 9.391], [3.584, 1.677, 6.289], [5.064, 8.798, 16.131], [7.146, 3.866, 5.875], [3.188, 3.203, 10.223], [2.953, 8.605, 10.128], [8.672, 10.341, 9.876], [6.443, 6.656, 13.013], [5.812, 2.971, 5.644], [2.269, 5.736, 17.763], [0.753, 6.656, 23.741], [7.756, 6.656, 23.734], [4.256, 0.037, 22.263], [6.005, 2.702, 23.364], [7.756, 0.039, 22.265], [6.005, 4.172, 21.971], [9.508, 6.701, 21.778], [9.505, 2.701, 23.37], [7.046, 2.67, 18.838], [4.189, 9.728, 17.741], [2.641, 3.12, 18.064], [9.463, 6.668, 19.648], [6.007, 6.7, 21.778], [9.506, 4.172, 21.98], [3.669, 4.363, 16.901], [5.949, 9.565, 18.748], [3.22, 0.237, 15.629], [9.497, 1.184, 16.341], [7.756, 5.287, 22.26], [7.752, 3.849, 23.791], [2.254, 8.643, 16.954], [0.756, 5.289, 22.266], [5.904, 4.168, 19.684], [4.327, 5.526, 20.089], [7.817, 0.465, 20.207], [8.4, 6.048, 16.12], [2.71, 1.79, 19.67], [4.576, 2.699, 19.907], [9.507, 5.789, 17.776], [2.502, 1.452, 21.781], [2.504, 9.425, 21.98], [9.598, 1.338, 19.639], [0.655, 0.065, 20.133], [0.78, 2.588, 19.849], [0.754, 0.039, 22.266], [6.007, 1.449, 21.78], [5.974, 0.962, 19.518], [2.502, 6.703, 21.783], [5.542, 4.48, 17.765], [4.256, 5.288, 22.262], [0.774, 5.414, 20.106], [4.257, 6.654, 23.736], [5.339, 5.496, 13.028], [9.504, 9.424, 21.975], [4.256, 3.847, 23.789], [2.452, 0.329, 18.27], [6.006, 9.421, 21.974], [6.567, 2.874, 16.791], [4.146, 0.238, 20.157], [7.608, 5.389, 20.097], [0.755, 1.407, 23.741], [7.803, 4.242, 15.874], [0.857, 9.584, 18.316], [2.505, 2.701, 23.366], [10.005, 6.434, 14.938], [7.754, 9.098, 23.791], [0.752, 9.099, 23.792], [4.886, 3.127, 15.588], [10.315, 2.361, 15.119], [2.539, 6.66, 19.553], [2.504, 7.952, 23.368], [4.256, 9.096, 23.79], [0.756, 3.849, 23.794], [9.575, 10.456, 18.113], [7.756, 1.406, 23.74], [0.751, 7.813, 19.246], [4.255, 1.405, 23.735], [2.506, 4.174, 21.977], [9.505, 1.452, 21.784], [6.006, 7.95, 23.364], [9.504, 7.95, 23.364], [3.847, 8.053, 18.999], [5.282, 1.144, 17.486], [9.564, 2.489, 17.863], [6.714, 6.928, 17.152], [5.12, 9.914, 10.436], [5.032, 0.882, 14.717], [7.553, 1.408, 15.712], [1.746, 6.543, 15.433], [4.32, 6.243, 15.875], [10.08, 6.61, 12.395], [3.795, 4.284, 13.649], [0.626, 4.059, 18.282], [9.051, 2.851, 13.462], [6.172, 7.592, 19.517], [4.918, 9.944, 13.099], [2.41, 4.412, 15.371], [8.232, 8.071, 19.545], [2.317, 6.165, 13.274], [3.178, 8.022, 12.656], [10.077, 4.288, 12.109]]}, "structure_after_r2SCAN": {"cell_angstrom": [10.5, 10.5, 29.0], "elements": "Si Si Si Si O Si O O O O O O O O Si O Si O O O O Si Si O Si O Si Si O Si O Si O O Si O O Si Si O Si O O O Si O Si O O O O O O O O Si O O O Si O O O O O O Si O O O Si O O O O Hf Hf Hf O O Hf O Hf O Hf O O Hf O O Hf Hf O O Hf Hf O O Hf Hf O O O O Hf O O Hf O Hf O O Hf O O O O O O O Hf O O O O Hf Hf O O O O O Hf Hf O O O O O O O O Hf Hf O O O O O Ho O Ho O Gd Gd Ho Ho Gd O O O O Gd O", "tags": "10110101010010101001100110010000001010010001110011011111001011010101111012222222211112211112212111111122111221212121221211121121221112221212222211111111111111111111", "positions_angstrom": [[5.917, 9.379, 11.723], [0.029, 0.477, 6.197], [6.012, 2.404, 11.786], [2.156, 1.942, 10.026], [0.359, 4.674, 5.558], [10.22, 3.659, 10.657], [9.82, 3.483, 7.58], [0.719, 2.406, 10.56], [0.684, 6.24, 7.768], [7.552, 9.342, 11.934], [0.181, 1.954, 5.546], [3.672, 9.9, 7.849], [10.201, 7.328, 10.18], [10.15, 7.222, 5.569], [4.594, 3.783, 9.504], [7.643, 7.976, 5.647], [10.308, 6.159, 9.122], [6.54, 6.491, 7.445], [8.519, 3.264, 5.277], [6.761, 1.01, 11.423], [1.27, 8.78, 11.885], [5.299, 6.483, 8.457], [2.772, 0.63, 7.248], [6.553, 6.979, 14.334], [8.223, 0.256, 11.405], [7.267, 3.893, 7.499], [9.726, 9.904, 8.718], [5.573, 7.205, 15.663], [4.418, 3.445, 7.948], [9.18, 8.419, 6.074], [9.658, 9.838, 5.398], [4.358, 3.107, 6.378], [4.987, 6.878, 5.366], [2.139, 1.494, 8.476], [2.054, 9.504, 15.298], [1.559, 10.446, 6.406], [5.645, 7.723, 11.782], [0.732, 6.16, 6.138], [6.57, 6.749, 5.857], [5.251, 7.991, 8.929], [3.713, 6.039, 6.029], [9.44, 8.628, 7.693], [3.912, 6.239, 7.633], [6.946, 3.276, 12.712], [4.273, 9.21, 9.228], [7.882, 6.217, 12.319], [8.556, 4.02, 8.454], [9.779, 0.637, 7.642], [4.625, 2.133, 12.627], [9.189, 1.062, 12.37], [2.232, 6.563, 5.636], [0.496, 4.91, 9.966], [5.102, 5.349, 9.619], [2.426, 0.552, 10.838], [8.793, 3.292, 9.9], [1.69, 9.583, 10.587], [7.074, 5.351, 5.206], [8.817, 5.601, 8.777], [2.265, 8.345, 14.21], [9.993, 3.36, 5.969], [0.553, 10.041, 15.644], [5.724, 2.99, 10.292], [3.708, 4.437, 5.681], [0.697, 9.749, 9.348], [3.584, 1.677, 6.289], [5.073, 8.732, 15.843], [7.146, 3.866, 5.875], [3.187, 3.247, 10.255], [2.983, 8.631, 10.077], [8.717, 10.362, 9.891], [6.369, 6.514, 12.704], [5.812, 2.971, 5.644], [2.278, 5.614, 17.353], [0.814, 6.545, 23.298], [7.818, 6.544, 23.29], [4.317, -0.074, 21.82], [6.066, 2.59, 22.92], [7.817, -0.073, 21.822], [6.066, 4.061, 21.528], [9.569, 6.589, 21.335], [9.566, 2.59, 22.927], [7.095, 2.583, 18.433], [4.182, 9.625, 17.455], [2.73, 3.043, 17.662], [9.549, 6.519, 19.225], [6.068, 6.588, 21.335], [9.567, 4.061, 21.536], [3.754, 4.284, 16.471], [5.996, 9.487, 18.362], [3.185, 0.14, 15.309], [9.6, 1.054, 15.963], [7.817, 5.175, 21.817], [7.813, 3.738, 23.348], [2.269, 8.544, 16.653], [0.817, 5.177, 21.823], [5.967, 4.075, 19.268], [4.368, 5.399, 19.662], [7.874, 0.365, 19.78], [8.397, 5.98, 15.804], [2.779, 1.724, 19.243], [4.659, 2.596, 19.489], [9.553, 5.618, 17.38], [2.563, 1.341, 21.338], [2.566, 9.314, 21.536], [9.654, 1.221, 19.225], [0.683, -0.075, 19.739], [0.856, 2.454, 19.41], [0.815, -0.072, 21.823], [6.068, 1.338, 21.337], [6.046, 0.878, 19.088], [2.563, 6.592, 21.339], [5.617, 4.392, 17.36], [4.317, 5.176, 21.819], [0.836, 5.268, 19.674], [4.318, 6.542, 23.293], [5.034, 5.567, 12.711], [9.566, 9.312, 21.531], [4.317, 3.735, 23.346], [2.447, 0.246, 17.899], [6.067, 9.31, 21.531], [6.609, 2.781, 16.404], [4.198, 0.141, 19.69], [7.687, 5.274, 19.683], [0.816, 1.295, 23.298], [7.858, 4.172, 15.45], [0.882, 9.455, 17.967], [2.566, 2.589, 22.923], [9.983, 6.454, 14.674], [7.815, 8.986, 23.348], [0.813, 8.987, 23.348], [4.928, 3.032, 15.253], [10.42, 2.398, 14.953], [2.581, 6.518, 19.13], [2.565, 7.84, 22.924], [4.317, 8.984, 23.347], [0.817, 3.738, 23.35], [9.634, 10.344, 17.712], [7.817, 1.295, 23.297], [0.812, 7.676, 18.869], [4.316, 1.293, 23.292], [2.567, 4.062, 21.534], [9.566, 1.341, 21.341], [6.067, 7.838, 22.92], [9.566, 7.839, 22.921], [3.874, 7.938, 18.625], [5.378, 1.054, 17.047], [9.586, 2.355, 17.511], [6.737, 6.847, 16.796], [5.194, 9.953, 10.333], [4.979, 0.789, 14.483], [7.697, 1.41, 15.299], [1.713, 6.402, 15.15], [4.299, 6.196, 15.613], [10.101, 6.531, 12.23], [3.527, 4.118, 13.111], [0.687, 3.889, 17.829], [8.858, 2.911, 13.514], [6.261, 7.491, 19.103], [4.98, 9.783, 12.973], [2.45, 4.322, 14.988], [8.357, 7.941, 19.036], [2.035, 5.992, 12.913], [3.248, 7.724, 12.362], [9.992, 4.181, 12.167]]}, "notes_on_the_results": {"known_limit": "Where our DFT code holds a lanthanide's 4f shell in the core, it uses pslibrary's PAW files with an added f projector. That projector was set by agreement with VASP, so a repeat in VASP isn't wholly independent. "}, "run_times": ["melt and quench of 2 cells with the learned potential PET-MAD, 64 runs (164 atoms): 2,110 to 5,670 s each on 4 vCPUs (AMD EPYC, Intel Xeon).", "r²SCAN relaxation in VASP, 128 runs (164 atoms): 1,532 to 10,243 s each on 16 vCPUs (AMD EPYC, Intel Xeon).", "HSE06 single point in VASP, 4 runs (164 atoms): 1,679 to 2,540 s each on 16 vCPUs (AMD EPYC, Intel Xeon)."]}